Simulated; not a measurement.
{"formula": "C18H10BrFNNiS10", "space_group": "P1", "property": "refractive index and optical absorption", "method": {"name": "r²SCAN+rVV10 by independent particles, moved to HSE06's gap, without excitons, local fields, phonons or spin–orbit coupling", "program": "dft", "known_error": "In our test on pyrite, in which so large a shift was set by d levels, this method put the edge of absorption over 1 eV too high."}, "notes": ["The onsets rest on HSE06's gap, which is too narrow in such crystals, and leave out excitons, which lower a real edge and so take back much of that error, or reverse it. In our two tests, that gap lay 0.3 and 0.4 eV above the measured edge of absorption.", "The remaining notes are on the crystal's structure and ground state.", "r²SCAN+rVV10 can choose the wrong magnetic order, or give one to a crystal that really has none."], "caution": "Some of these results are doubtful; see the notes after them.", "structure": {"cell": {"a": 6.177, "b": 9.466, "c": 11.38, "alpha": 67.42, "beta": 77.56, "gamma": 88.72}, "sites": [["N", "1a", 0.0084, 0.0028, -0.0052], ["H", "1a", 0.2346, 0.9771, 0.8394], ["H", "1a", 0.2278, 0.1138, 0.1907], ["H", "1a", 0.3053, 0.1228, 0.9651], ["H", "1a", 0.3612, 0.4818, 0.5254], ["H", "1a", 0.3959, 0.2204, 0.6857], ["H", "1a", 0.6025, 0.8665, 0.2638], ["H", "1a", 0.6501, 0.4127, 0.6562], ["H", "1a", 0.7078, 0.8808, 0.0354], ["H", "1a", 0.8666, 0.9864, 0.3441], ["H", "1a", 0.9528, 0.9291, 0.8526], ["Ni", "1a", 0.4992, 0.9958, 0.5487], ["C", "1a", 0.0047, 0.4613, 0.5813], ["C", "1a", 0.0467, 0.1707, 0.7629], ["C", "1a", 0.0654, 0.0121, 0.8582], ["C", "1a", 0.1064, 0.0622, 0.1609], ["C", "1a", 0.1532, 0.068, 0.0354], ["C", "1a", 0.2152, 0.4103, 0.5899], ["C", "1a", 0.2334, 0.2646, 0.6807], ["C", "1a", 0.3338, 0.2682, 0.349], ["C", "1a", 0.3717, 0.5536, 0.1861], ["C", "1a", 0.4562, 0.6714, 0.7561], ["C", "1a", 0.5351, 0.3256, 0.3508], ["C", "1a", 0.609, 0.4514, 0.9345], ["C", "1a", 0.6563, 0.7303, 0.7582], ["C", "1a", 0.76, 0.9236, 0.2014], ["C", "1a", 0.8153, 0.9311, 0.0749], ["C", "1a", 0.814, 0.3726, 0.6625], ["C", "1a", 0.8408, 0.2291, 0.7514], ["C", "1a", 0.9069, 0.99, 0.2453], ["S", "1a", 0.1823, 0.3971, 0.248], ["S", "1a", 0.244, 0.0806, 0.4426], ["S", "1a", 0.3025, 0.7801, 0.6487], ["S", "1a", 0.3281, 0.7215, 0.0776], ["S", "1a", 0.376, 0.4849, 0.8679], ["S", "1a", 0.6061, 0.5174, 0.2508], ["S", "1a", 0.6476, 0.2872, 0.0484], ["S", "1a", 0.6973, 0.2112, 0.4495], ["S", "1a", 0.7512, 0.9147, 0.6576], ["S", "1a", 0.801, 0.6075, 0.8672], ["Br", "1a", 0.9727, 0.6531, 0.4513], ["F", "1a", 0.6573, 0.1393, 0.8296]], "relaxed_in": "r²SCAN+rVV10", "starting_structure": "a measured one from the Crystallography Open Database"}, "values": {"refractive_index_at_long_wavelengths": 2.4, "electronic_permittivity": 5.74, "refractive_index_at_589_nm": 1.98, "refractive_index_at_589_nm_by_polarisation": {"at 36° from c": 1.79, "at 27° from b": 1.89, "at 22° from a": 2.32}, "birefringence_at_long_wavelengths": 1.288, "birefringence_at_589_nm": 0.532, "abbe_number": null, "onset_of_direct_absorption_at_1_per_μm_eV": 0.85, "onset_above_band_gap_eV": 0.01, "onset_of_direct_absorption_at_10_per_μm_eV": 0.85, "direct_absorption_at_589_nm_per_μm": 7.1, "efficiency_of_an_ideal_solar_cell_0.5_μm_thick_by_direct_absorption_percent": 15.9}, "ground_state": {"method": "r²SCAN+rVV10", "program": "dft", "energy_above_hull_meV_per_atom": 264, "magnetic_order": "antiferromagnetic"}, "notes_on_the_results": {"notes": ["The shift to HSE06's gap, of 0.44 eV, is probably set by d or f levels. It would then be false for the other transitions, and this spectrum far from the real one.", "Every transition is moved up by 0.44 eV, which makes the least direct gap 0.85 eV, as in HSE06. That is also its band gap, to within 0.02 eV.", "The transition across r²SCAN+rVV10's least direct gap is weak: its Kane energy 2|p|²/m is 0.07 eV, as a mean over polarisations. No transition at that point up to 3.0 eV higher has a mean Kane energy of 1 eV. But absorption is strong just above that gap, so the transition across the least direct gap doesn't describe the edge.", "Some polarisation reaches 1 per μm at 0.85 eV, but from 0.94 to 1.28 eV none does, and only at 1.59 eV do they all. The first polarisation lies at 50° from c and the last at 19° from c, 65° apart. In between, the strongest absorption falls back to 0.00 per μm, at 1.05 eV.", "Up to 8 eV, the mean ε₂, smoothed by 0.1 eV, has peaks of 5.8 at 1.4 eV, 2.4 at 3.1 eV, 3.4 at 4.3 eV and 4.5 at 5.6 eV.", "Light of 589 nm lies above the direct gap, so the index there is the real part of a complex one, which we haven't tested and which can change fast with the wavelength. The mean index rises by 0.4508 from 656 to 486 nm, for an Abbe number of 2.2, which doesn't count, since the crystal absorbs at or near those wavelengths.", "Sunlight (AM1.5G) offers 52.7 mA/cm² above the band gap of 0.83 eV, of which a film 500 nm thick on a mirror, with no reflection at its front, absorbs 32.2. With only the radiative loss of a perfect absorber with that gap, a film's efficiency would be 15.9%. That is as uncertain as the absorption near the edge.", "The shift exceeds the gap that it corrects, so the strength of the absorption near the edge is uncertain. Where that absorption is strong, the index is uncertain too, even at long wavelengths. In a magnet one shift for all transitions is crude, and those within an ion's own shell, which colour many such crystals, are missing.", "A weaker band lies below the main absorption, and the onset at 1 per μm may be either's.", "If this gap lies between the filled and the empty d levels of Ni, HSE06 may overstate it, since in pyrite it sets such levels over 1 eV farther apart than GW does (Zhang and Jiang, 2021, Front. Chem. 9, 747972). The onsets would then be too high, and the index too low.", "The remaining notes are on the crystal's structure and ground state.", "In r²SCAN+rVV10, a gap as narrow as this crystal's is often half the real one, or less."]}, "run_times": {"this_property": ["HSE06 single point with band energies (84 atoms, 6 k-points, bands at 6 k-points, spin-polarised): 3.8 min on 32 vCPUs (Intel Xeon).", "PBEsol+U single point (84 atoms, 4 k-points, spin-polarised): 18 s on 16 vCPUs (Intel Xeon).", "HSE06 single point (84 atoms, 6 k-points, spin-polarised): 1.9 min on 32 vCPUs (Intel Xeon).", "r²SCAN+rVV10 single point with independent-particle optics (84 atoms, 36 k-points, 442 bands, k·p interpolation between the k-points, spin-polarised): 8.4 min on 16 vCPUs (Intel Xeon).", "r²SCAN+rVV10 single point with independent-particle optics (84 atoms, 36 k-points, 1 k-point for the optics, 105 empty bands, spin-polarised): 9.9 min on 16 vCPUs (Intel Xeon).", "Together these used 8.0 vCPU-hours."]}}